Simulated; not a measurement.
{"formula": "CuCoBrCl3", "space_group": "P1", "property": "Bader charges", "method": {"name": "r²SCAN+U+rVV10 (U = 2.3 eV on Co), with Bader's analysis of the density", "program": "our DFT code", "known_error": "In our tests on over 100 crystals, our DFT code's and VASP's mean charges of an element differed by 0.01 e in the median, and by about 0.3 e at most, in perchlorates, where our DFT code's match a calculation with all the electrons."}, "notes": ["A Bader charge is not an oxidation state: in a salt it's usually smaller, and in an alloy it also counts how the atoms share the space.", "Our own script averages the atoms' charges, and gives any maximum of the density on a bond between two like atoms of a non-metal or metalloid to those atoms.", "The remaining notes are on the crystal's structure and ground state.", "r²SCAN binds monovalent Cu in halides too weakly against divalent Cu and the metal, by 0.3 to 0.5 eV for each Cu atom in our tests against measurement. So it makes the real CuCl, CuBr and CuI unstable, and halides with less Cu too stable.", "r²SCAN+U+rVV10 can choose the wrong magnetic order, or give one to a crystal that really has none."], "caution": "The crystal's structure or ground state is in some doubt; see the notes after the results.", "values": {"mean_charges_e": {"Cu": 0.94, "Co": 1.21, "Br": -0.46, "Cl": -0.57}, "mean_basin_volumes_Å3": {"Cu": 13.1, "Co": 12.3, "Br": 34.5, "Cl": 29.6}}, "structure": {"cell": {"a": 6.244, "b": 6.331, "c": 5.807, "alpha": 122.76, "beta": 122.63, "gamma": 88.74}, "sites": [["Cu", "1a", 0, 0, 0], ["Co", "1a", 0.7397, 0.2332, 0.4822], ["Br", "1a", 0.1208, 0.6173, 0.7757], ["Cl", "1a", 0.3536, 0.2996, 0.1858], ["Cl", "1a", 0.6771, 0.1569, 0.787], ["Cl", "1a", 0.8335, 0.8755, 0.1855]], "relaxed_in": "r²SCAN+U+rVV10 (U = 2.3 eV on Co)", "starting_structure": "a calculated one from the Open Quantum Materials Database"}, "ground_state": {"method": "r²SCAN+U+rVV10", "program": "our DFT code", "energy_above_hull_meV_per_atom": 96, "magnetic_order": "ferromagnetic", "kind_of_order_is_decided_in_this_method": false}, "notes_on_the_results": {"notes": ["The remaining notes are on the crystal's structure and ground state.", "The crystal's relaxation moved far from the starting structure.", "The magnetic order is undecided, since the lowest states are too close to rank with confidence.", "The gap depends on the order: in r²SCAN+U+rVV10 and on the same k-points, another state, with opposed spins and no net moment, has a gap that is 0.13 eV wider.", "The crystal has moments on Cu, which has no U, and in our tests on such compounds the gap in r²SCAN+U+rVV10 was typically a third of HSE06's."]}, "run_times": {"this_property": ["Our DFT code, r²SCAN+U+rVV10 single point with Bader charges (6 atoms, 384 k-points, spin-polarised): 71 s on 16 vCPUs (Intel Xeon)."]}}